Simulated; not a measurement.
{"formula": "BaSn2", "space_group": "P-3m1", "property": "Bader charges", "method": {"name": "r²SCAN, with Bader's analysis of the density", "program": "our DFT code", "known_error": "In our tests on over 100 crystals, our DFT code's and VASP's mean charges of an element differed by 0.01 e in the median, and by about 0.3 e at most, in perchlorates, where our DFT code's match a calculation with all the electrons."}, "notes": ["A Bader charge is not an oxidation state: in a salt it's usually smaller, and in an alloy it also counts how the atoms share the space.", "Our own script averages the atoms' charges, and gives any maximum of the density on a bond between two like atoms of a non-metal or metalloid to those atoms.", "Electrons between the atoms, as in an electride, count as an atom's unless the density has a maximum there.", "The values leave out spin–orbit coupling."], "caution": "The crystal's structure or ground state is in some doubt; see the notes after the results.", "values": {"mean_charges_e": {"Ba": 1.24, "Sn": -0.62}, "mean_basin_volumes_Å3": {"Ba": 30.5, "Sn": 38.7}}, "structure": {"cell": {"a": 4.705, "c": 5.623}, "sites": [["Ba", "1a", 0, 0, 0], ["Sn", "2d", "1/3", "2/3", 0.3972]], "relaxed_in": "r²SCAN", "starting_structure": "a measured one from the Crystallography Open Database"}, "ground_state": {"method": "r²SCAN", "program": "our DFT code", "energy_above_hull_meV_per_atom": 0, "magnetic_order": "none"}, "notes_on_the_results": {"notes": ["The remaining notes are on the crystal's structure and ground state.", "The ground state's bands, in r²SCAN, touch or overlap only slightly, and that functional can close a real gap."]}, "run_times": {"this_property": ["Our DFT code, r²SCAN single point with Bader charges (3 atoms, 448 k-points): 6 s on 4 vCPUs (Intel Xeon)."]}}